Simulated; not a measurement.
{"formula": "Mg3PN", "space_group": "R-3c", "property": "shifts of the vibrations at Γ with pressure", "method": {"name": "harmonic modes at Γ, from force constants by perturbation theory in r²SCAN, in cells with 2% less and more volume, with the shape and atoms relaxed", "program": "The DFT code, with our own scripts for the modes and their slopes", "known_error": "In our tests on 14 insulators without moments, half of 62 measured slopes, all under 10 cm⁻¹ per GPa, were met within 0.4, and nine in ten within 1.1."}, "notes": ["A Grüneisen parameter is −d ln ν/d ln V, and a slope is that times the frequency over the bulk modulus, both at zero pressure and 0 K.", "A line whose frequency is imaginary or zero is given no shift.", "In our tests, two codes' Grüneisen parameters differed by up to 0.15 for lines above 170 cm⁻¹, and mostly by up to 0.4 for those from 90 to 150, and none under 90 was compared. For a line near 90 cm⁻¹ that pressure softens fast, they were −5.9 and −4.4.", "Polar modes are taken at their transverse frequencies.", "A negative frequency is an imaginary one.", "The remaining notes are on the crystal's structure and ground state.", "The gap in r²SCAN is typically 20 to 30% too narrow, by our tests."], "caution": "Some of these results are doubtful; see the notes after them.", "values": {"highest_mode_slope_cm-1_per_GPa": null, "highest_mode_gruneisen_parameter": null, "least_gruneisen_parameter_of_modes_from_50_cm-1": null, "modes": [{"frequency_cm-1": -46, "symmetry": "Eg", "allowed_in": "Raman", "gruneisen_parameter": null, "slope_cm-1_per_GPa": null, "kinetic_energy_and_motion": "Mg 98%"}, {"frequency_cm-1": 139, "symmetry": "A2u", "allowed_in": "infrared", "gruneisen_parameter": null, "slope_cm-1_per_GPa": null, "kinetic_energy_and_motion": "P 64%, Mg 36%"}, {"frequency_cm-1": 140, "symmetry": "A1g", "allowed_in": "Raman", "gruneisen_parameter": null, "slope_cm-1_per_GPa": null, "kinetic_energy_and_motion": "Mg 100%"}, {"frequency_cm-1": 146, "symmetry": "Eu", "allowed_in": "infrared", "gruneisen_parameter": null, "slope_cm-1_per_GPa": null, "kinetic_energy_and_motion": "Mg 89%"}, {"frequency_cm-1": 202, "symmetry": "A2g", "allowed_in": "neither Raman nor infrared", "gruneisen_parameter": null, "slope_cm-1_per_GPa": null, "kinetic_energy_and_motion": "P 69%, Mg 31%"}, {"frequency_cm-1": 230, "symmetry": "A1u", "allowed_in": "neither Raman nor infrared", "gruneisen_parameter": null, "slope_cm-1_per_GPa": null, "kinetic_energy_and_motion": "Mg 100%"}, {"frequency_cm-1": 244, "symmetry": "Eu", "allowed_in": "infrared", "gruneisen_parameter": null, "slope_cm-1_per_GPa": null, "kinetic_energy_and_motion": "P 58%, Mg 42%"}, {"frequency_cm-1": 271, "symmetry": "Eg", "allowed_in": "Raman", "gruneisen_parameter": null, "slope_cm-1_per_GPa": null, "kinetic_energy_and_motion": "P 98%"}, {"frequency_cm-1": 278, "symmetry": "A2g", "allowed_in": "neither Raman nor infrared", "gruneisen_parameter": null, "slope_cm-1_per_GPa": null, "kinetic_energy_and_motion": "Mg 69%, P 31%"}, {"frequency_cm-1": 296, "symmetry": "Eg", "allowed_in": "Raman", "gruneisen_parameter": null, "slope_cm-1_per_GPa": null, "kinetic_energy_and_motion": "Mg 100%"}, {"frequency_cm-1": 327, "symmetry": "A2u", "allowed_in": "infrared", "gruneisen_parameter": null, "slope_cm-1_per_GPa": null, "kinetic_energy_and_motion": "Mg 74%, N 17%"}, {"frequency_cm-1": 341, "symmetry": "Eg", "allowed_in": "Raman", "gruneisen_parameter": null, "slope_cm-1_per_GPa": null, "kinetic_energy_and_motion": "Mg 100%; stretches Mg–N"}, {"frequency_cm-1": 347, "symmetry": "Eu", "allowed_in": "infrared", "gruneisen_parameter": null, "slope_cm-1_per_GPa": null, "kinetic_energy_and_motion": "Mg 77%, N 19%"}, {"frequency_cm-1": 502, "symmetry": "A2g", "allowed_in": "neither Raman nor infrared", "gruneisen_parameter": null, "slope_cm-1_per_GPa": null, "kinetic_energy_and_motion": "Mg 100%; stretches Mg–N"}, {"frequency_cm-1": 530, "symmetry": "A1u", "allowed_in": "neither Raman nor infrared", "gruneisen_parameter": null, "slope_cm-1_per_GPa": null, "kinetic_energy_and_motion": "N 100%; stretches Mg–N"}, {"frequency_cm-1": 535, "symmetry": "Eu", "allowed_in": "infrared", "gruneisen_parameter": null, "slope_cm-1_per_GPa": null, "kinetic_energy_and_motion": "N 99%; stretches Mg–N"}, {"frequency_cm-1": 557, "symmetry": "A2u", "allowed_in": "infrared", "gruneisen_parameter": null, "slope_cm-1_per_GPa": null, "kinetic_energy_and_motion": "N 71%, Mg 28%; stretches Mg–N"}, {"frequency_cm-1": 562, "symmetry": "Eu", "allowed_in": "infrared", "gruneisen_parameter": null, "slope_cm-1_per_GPa": null, "kinetic_energy_and_motion": "N 70%, Mg 29%; stretches Mg–N"}], "bulk_modulus_GPa": 97, "percent_change_of_axes_for_1_percent_of_volume": {"a": 0.33, "c": 0.35}}, "structure": {"cell": {"a": 5.902, "c": 14.311}, "sites": [["Mg", "18e", 0.4481, 0, 0.25], ["P", "6a", 0, 0, 0.25], ["N", "6b", 0, 0, 0]], "relaxed_in": "r²SCAN", "starting_structure": "a calculated one from the Alexandria database"}, "ground_state": {"method": "r²SCAN", "program": "dft", "energy_above_hull_meV_per_atom": 0, "magnetic_order": "none"}, "notes_on_the_results": {"notes": ["An imaginary frequency means that in r²SCAN the crystal would distort along that vibration. Moving the atoms along the vibration at 46i cm⁻¹ would lower the space group to C2/c, or further, depending on how its components are combined.", "No shift counts as a value, since the structure is unstable as calculated.", "Its harmonic spectrum, by frozen waves, has a mode of 46i cm⁻¹ at Γ, so the crystal may distort at 0 K, and all of this is for the undistorted structure."]}, "run_times": {"this_property": ["r²SCAN relaxation in a fixed cell, 5 runs (10 atoms, 7×7×7 k-mesh): from 5 s (1 step) to 8 s (3 steps) on 16 vCPUs (AMD EPYC), summing to 31 s.", "r²SCAN DFPT Γ-point phonons with their ground state, 3 runs (10 atoms, 5×5×5 k-mesh): 10 to 25 s each on 16 vCPUs (Intel Xeon), summing to 46 s.", "Together these used 21 vCPU-minutes."]}}